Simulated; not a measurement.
{"formula": "KMg(NH)(NH2)", "space_group": "Pnma", "property": "refractive index and optical absorption", "method": {"name": "r²SCAN by independent particles, moved to HSE06's gap, without excitons, local fields, phonons or spin–orbit coupling", "program": "dft", "known_error": "In our tests on 54 crystals with direct gaps over 1.2 eV, it missed the refractive index measured below the gap by 3% on average, while Abbe numbers were about a quarter too high, and absorption near the edge was often only half the measured."}, "notes": ["The onsets share the error of HSE06's gap. In our tests on 150 semiconductors to which it gave 1 to 4 eV, HSE06 missed the measured gap by 0.3 eV on average, and was up to about 1 eV too narrow in ionic ones.", "The remaining notes are on the crystal's structure and ground state.", "The gap in r²SCAN is typically 20 to 30% too narrow, by our tests."], "structure": {"cell": {"a": 9.435, "b": 3.649, "c": 9.783}, "sites": [["K", "4c", 0.2369, 0.25, 0.171], ["Mg", "4c", 0.4619, 0.25, 0.8959], ["N", "4c", 0.007, 0.25, 0.8108], ["N", "4c", 0.1245, 0.25, 0.4584], ["H", "4c", 0.2327, 0.25, 0.4597], ["H", "8d", 0.0431, 0.0328, 0.8659]], "relaxed_in": "r²SCAN", "starting_structure": "a calculated one from the Open Quantum Materials Database"}, "values": {"refractive_index_at_long_wavelengths": 1.67, "electronic_permittivity": 2.8, "refractive_index_at_589_nm": 1.71, "refractive_index_at_589_nm_by_polarisation": {"along a": 1.7, "along b": 1.71, "along c": 1.73}, "birefringence_at_long_wavelengths": 0.024, "birefringence_at_589_nm": 0.032, "abbe_number": 23, "onset_of_direct_absorption_at_1_per_μm_eV": 3.27, "onset_above_band_gap_eV": 0.16, "onset_of_direct_absorption_at_10_per_μm_eV": 4.94, "direct_absorption_at_589_nm_per_μm": 0, "efficiency_of_an_ideal_solar_cell_0.5_μm_thick_by_direct_absorption_percent": 2.2}, "ground_state": {"method": "r²SCAN", "program": "dft", "energy_above_hull_meV_per_atom": 0, "magnetic_order": "none"}, "notes_on_the_results": {"notes": ["Every transition is moved up by 0.77 eV, which makes the least direct gap 3.11 eV, as in HSE06. That is also its band gap.", "The transition across r²SCAN's least direct gap, at Γ, is forbidden or nearly so: its Kane energy 2|p|²/m is under 0.01 eV. The first transition at that point whose mean Kane energy is 1 eV or more lies 0.63 eV higher.", "Some polarisation reaches 1 per μm at 3.17 eV, and at 3.85 eV all of them do, a spread of 0.68 eV. By axis, it is first reached at 3.85 eV along a, 3.17 eV along b and 3.73 eV along c.", "Up to 10 eV, the mean ε₂, smoothed by 0.1 eV, has peaks of 2.8 at 7.7 eV and 2.6 at 8.7 eV.", "Sunlight (AM1.5G) offers 1.3 mA/cm² above the band gap of 3.11 eV, of which a film 500 nm thick on a mirror, with no reflection at its front, absorbs 0.8. With only the radiative loss of a perfect absorber with that gap, a film's efficiency would be 2.2%.", "The remaining notes are on the crystal's structure and ground state.", "The crystal's relaxation began in space group P2_12_12_1 with 28 atoms in the primitive cell, and ended within 0.03 Å of the higher symmetry of space group Pnma."]}, "run_times": {"this_property": ["HSE06 single point (28 atoms, 32 k-points): 53 s on 16 vCPUs (Intel Xeon).", "r²SCAN single point with independent-particle optics (28 atoms, 48 k-points, 141 bands, k·p interpolation between the k-points): 79 s on 4 vCPUs (Intel Xeon).", "r²SCAN single point with independent-particle optics (28 atoms, 48 k-points, 1 k-point for the optics, 39 empty bands): 22 s on 4 vCPUs (Intel Xeon).", "Together these used 21 vCPU-minutes."]}}